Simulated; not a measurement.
{"formula": "Li10PbSi2O10", "space_group": "C2/m", "property": "band gap under pressure", "method": {"name": "r²SCAN, from cells of slightly less and more volume with the shape and atoms relaxed, at 0 K", "program": "dft", "known_error": "In our tests of r²SCAN on nine mostly stiff crystals without moments, the gap's dE/d ln V was on average 1.0 eV from the measured one and its dE/dP 7 meV per GPa, though a soft crystal's error per GPa can be many times that."}, "notes": ["The slopes leave out spin–orbit coupling, which can change them.", "The remaining notes are on the crystal's structure and ground state.", "The gap in r²SCAN is typically 20 to 30% too narrow, by our tests.", "With spin–orbit coupling a gap in r²SCAN is usually too narrow, so it needn't be nearer the real one than the gap without."], "caution": "Some of these results are doubtful; see the notes after them.", "values": {"gap_slope_with_pressure_meV_per_GPa": -5.0, "gap_slope_with_log_volume_eV": 0.38, "least_direct_gap_slope_with_log_volume_eV": 0.38, "hydrostatic_bulk_modulus_GPa": 76.2}, "structure": {"cell": {"a": 29.727, "b": 6.039, "c": 5.116, "beta": 99.46}, "sites": [["Li", "4i", 0.0078, 0, 0.7602], ["Li", "4i", 0.1761, 0, 0.4298], ["Li", "4i", 0.2298, 0, 0.1358], ["Li", "4i", 0.368, 0, 0.5137], ["Li", "8j", 0.0641, 0.214, 0.2298], ["Li", "8j", 0.1318, 0.2801, 0.0376], ["Li", "8j", 0.1949, 0.2586, 0.793], ["Pb", "4i", 0.461, 0, 0.2118], ["Si", "4i", 0.1005, 0, 0.6956], ["Si", "4i", 0.2807, 0, 0.6882], ["O", "4g", 0, 0.2501, 0], ["O", "4i", 0.0506, 0, 0.5031], ["O", "4i", 0.0946, 0, 0.01], ["O", "4i", 0.2277, 0, 0.739], ["O", "4i", 0.2856, 0, 0.3762], ["O", "4i", 0.4082, 0, 0.8566], ["O", "8j", 0.1298, 0.2186, 0.6437], ["O", "8j", 0.1937, 0.2741, 0.1756]], "relaxed_in": "r²SCAN", "starting_structure": "a calculated one from the Materials Project"}, "ground_state": {"method": "r²SCAN", "program": "dft", "energy_above_hull_meV_per_atom": 2, "band_gap_eV": 3.43, "band_gap_with_spin_orbit_eV": 3.28, "magnetic_order": "none"}, "notes_on_the_results": {"notes": ["With 2% less and more volume (steps of 0.02 in ln V), and the shape and atoms relaxed, the pressure changes by +1.59 and −1.46 GPa, which is a bulk modulus of 76.2 GPa. Each 1% of volume changes a by 0.29%, b by 0.29% and c by 0.43%, and the angles too.", "The r²SCAN gap changes by −8 meV when squeezed and by +7 meV when stretched, so dE/d ln V is 0.38 eV and dE/dP is −5.0 meV per GPa.", "The gap stays direct, so the least direct gap has nearly the same slope.", "Its elastic constants didn't settle whether the structure is mechanically stable, and these results are for it with its symmetry kept.", "A slope of under 1 eV in the volume is within the method's error, so even its sign is unsure."]}, "run_times": {"this_property": ["r²SCAN relaxation in a fixed cell, 7 runs (46 atoms, 96 k-points): from 22 s (2 steps) to 50 s (6 steps) on 16 vCPUs (AMD EPYC), summing to 4.3 min.", "r²SCAN single point with band energies, 3 runs (46 atoms, 25 k-points, bands at 39 k-points): 12 to 16 s each on 16 vCPUs (AMD EPYC), summing to 43 s.", "Together these used 81 vCPU-minutes."]}}